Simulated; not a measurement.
{"formula": "Ba3In2(HPO3)6", "space_group": "R-3", "property": "effective masses", "method": {"name": "r²SCAN without spin–orbit coupling or phonons, as the bare bands' conductivity masses, averaged over each edge's carriers at 300 K", "program": "The DFT code and BoltzTraP2 26.3.1", "known_error": "We have no test on bands as narrow as its holes', whose masses depend strongly on the functional, and whose real carriers often hop as small polarons, while in our tests the electrons' masses of 12 semiconductors were 8% off HSE06's."}, "notes": ["A carrier's mass is the harmonic mean over directions.", "The distance to the next band is the least at one k-point, among the states within 0.1 eV of the edge.", "A density-of-states mass gives the effective density of states at 300 K, and can lie under the conductivity mass where a band isn't parabolic.", "Coordinates of k are in the reciprocal axes of the conventional cell.", "The remaining notes are on the crystal's structure and ground state.", "The gap in r²SCAN is typically 20 to 30% too narrow, by our tests."], "values": {"electron_mass_mₑ": 1.0, "electron_masses_by_direction_mₑ": {"in the ab plane": 1.3, "along c": 0.74}, "electron_density_of_states_mass_mₑ": 1.0, "effective_density_of_conduction_states_at_300_K_per_cm3": 2.5e+19, "conduction_bottom_at": "Γ", "distance_to_the_next_conduction_band_eV": 0.4, "hole_mass_mₑ": 4.4, "hole_masses_by_direction_mₑ": {"in the ab plane": 5.0, "along c": 3.5}, "hole_density_of_states_mass_mₑ": 3.4, "effective_density_of_valence_states_at_300_K_per_cm3": 1.6e+20, "valence_top_at": "zone-boundary point k = (0, 1, 0.5)", "distance_to_the_next_valence_band_eV": 0.02}, "structure": {"cell": {"a": 16.013, "c": 13.426}, "sites": [["Ba", "18f", 0.0095, 0.2599, 0.9167], ["In", "3a", 0, 0, 0], ["In", "9e", 0.5, 0, 0], ["H", "18f", 0.0295, 0.8729, 0.576], ["H", "18f", 0.0362, 0.9377, 0.7707], ["P", "18f", 0.017, 0.1501, 0.1787], ["P", "18f", 0.0543, 0.8018, 0.5571], ["O", "18f", 0.014, 0.52, 0.2778], ["O", "18f", 0.0295, 0.2946, 0.402], ["O", "18f", 0.0506, 0.812, 0.8429], ["O", "18f", 0.0565, 0.1297, 0.0822], ["O", "18f", 0.056, 0.7923, 0.4437], ["O", "18f", 0.1059, 0.2098, 0.2436]], "relaxed_in": "r²SCAN", "starting_structure": "a measured one from the Crystallography Open Database"}, "ground_state": {"method": "r²SCAN", "program": "dft", "energy_above_hull_meV_per_atom": 0, "magnetic_order": "none"}, "run_times": {"this_property": ["r²SCAN single point with band energies, 5 runs (70 atoms, 3×3×3 k-mesh): from 20 s (bands at 14 k-points) to 3.0 min (bands at 320 k-points) on 16 vCPUs (AMD EPYC), summing to 9.2 min.", "BoltzTraP2, band interpolation and Boltzmann transport (70 atoms, 21 bands, 240 irreducible k-points): 4 s on 4 vCPUs (AMD EPYC).", "Together these used 2.5 vCPU-hours."]}}